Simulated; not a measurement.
{"material": "amorphous SiO₂/largely crystalline HfO₂ with an oxide layer of 75% Sn and 25% C", "family": "dipole layers between amorphous silica and largely crystalline hafnia", "design": {"dopant": "C", "codopant": "Sn", "share": 75}, "added_cations_1e14_per_cm2": {"C": 1.81, "Sn": 5.44}, "method": "Learned potentials made this structure. NEP89 quenched the two films, and PET-MAD relaxed them, and then, with every mass set to 25 u, melted the middle of the stack at 5000 K, held it at 3200 K for 4.5 ps, cooled it to 1400 K in 9 ps and then to 100 K, and relaxed it. r²SCAN at 500 eV (PAW, Γ point, dipole correction) then relaxed it for up to 12 steps, towards 0.12 eV/Å. Atoms tagged 0 stayed where the potentials put them, and those tagged 2 moved as one body. The undoped stacks' and crystalline oxides' values were calculated beforehand in the DFT code, with the same PAW files. A threshold shift is the vacuum step of a blank, which is the same stack with a layer of HfO₂, less this stack's. In trials with C alone, no chain of bonds joined the silica to the hafnia in 12 of 16 cells. The shift of such a cell is that of two separate faces with the oxide between them, and not of a bonded gate stack. About half of the carbon was free CO₂.", "check_against_measurements": "This method missed its check: for six elements, differences between mean shifts were 0.32 V off, where 0.25 was allowed and predicting no change gives 0.44. That supports a large change's direction, and not its size. The other quantities are unchecked. No measured shift was compared for C. No measured shift was compared for Sn.", "limits": "There is no silicon channel, gate metal or fixed charge, and the layer was put at the interface by hand. The potentials have no explicit long-range electrostatics. PET-MAD's energies favour large dipoles more than r²SCAN's do, so it probably exaggerates differences between layers. The slab's free faces can set its gap. The melt's height is fixed by an assumed volume for each oxide, which the added thickness mostly repeats.", "note": "This is one small glass. Its step scatters from glass to glass by 0.6 to 1.2 V, depending on the layer, so only the mean of many is a prediction. A state's shares are as the DFT code divides it among the atoms, and another division would give other shares.", "zero_of_the_shifts": "The blank only adds HfO₂ to HfO₂, which should shift nothing, yet its vacuum step lies 0.26 ± 0.05 V from that of the stack with no layer, for an unknown cause. So the zero of these shifts is unsure by about that much, and those from the blank were mostly more negative than the measured ones. This layer's mean shift is negative from the blank and positive from the stack with no layer, so the calculation doesn't show which way it moves a threshold.", "threshold_shift_of_all_cells_V": {"mean": -0.036, "standard_error": 0.083, "cells": 109, "mean_from_the_stack_with_no_layer": 0.243}, "r2SCAN": {"vacuum_step_hafnia_less_silica_eV": -1.285, "slab_gap_eV": 2.716, "highest_filled_state_shares": {"O": 0.95, "Si": 0.0, "Hf": 0.05, "Sn": 0.0, "C": 0.0}, "lowest_empty_state_shares": {"O": 0.57, "Si": 0.02, "Hf": 0.07, "Sn": 0.33, "C": 0.0}, "threshold_shift_V": -0.41, "largest_force_left_eV_per_angstrom": 0.262, "dopants": {"C": {"effective_coordination_number": 2.0, "oxygen_bond_angstrom": 1.161, "share_of_its_oxygens_on_Si": 0.0, "share_of_its_oxygens_on_Hf": 0.0}, "Sn": {"effective_coordination_number": 4.82, "oxygen_bond_angstrom": 2.025, "share_of_its_oxygens_on_Si": 0.21, "share_of_its_oxygens_on_Hf": 0.71}}, "Si_O_Si_bridges": 43, "oxygens_on_one_Si": 10, "O_O_bonds": 0}, "structure_from_the_learned_potentials": {"cell_angstrom": [10.5, 10.5, 30.0], "elements": "O O O O O Si Si O O O O O O O Si O O Si O O O Si Si Si Si O O Si O O O Si O Si O O O O O O O Si O O O Si O Si O O Si Si O O Si O Si O O Si Si O O O Si O Si O O Si O Si O O O O Hf Hf O Hf Hf O O O O O O O O Hf O O Hf Hf O Hf O Hf Hf O O O Hf O Hf Hf O Hf O Hf O O O O Hf O Hf Hf O Hf O Hf O Hf O O O O O O O O O O O O O O O Hf Hf Hf O O O Sn O O Sn O Sn O O C O Sn Sn O O C O O O Sn O O O O", "tags": "000100001100000111100001011101001111100100100110101111101101001110011110211212212211111222212122211111211222112122121222111211122212112221212112111111111111111111111111", "positions_angstrom": [[8.595, 2.858, 5.379], [7.49, 2.323, 7.69], [4.572, 2.184, 7.974], [4.009, 6.778, 12.159], [8.938, 7.068, 8.631], [7.246, 3.088, 6.281], [4.482, 1.883, 6.385], [7.182, 4.684, 6.563], [7.284, 3.64, 11.908], [3.473, 0.7, 9.903], [0.291, 10.341, 8.044], [3.583, 8.041, 5.928], [9.866, 8.601, 6.338], [5.073, 6.066, 6.492], [10.054, 2.414, 5.982], [9.897, 4.639, 11.774], [2.005, 5.136, 12.296], [4.863, 1.418, 9.381], [3.48, 5.052, 10.096], [5.875, 2.416, 5.701], [7.478, 7.368, 6.529], [3.532, 6.531, 6.532], [8.811, 2.454, 8.612], [3.966, 7.721, 13.495], [6.568, 6.095, 7.066], [8.681, 3.704, 9.63], [1.927, 9.029, 10.47], [4.061, 3.666, 17.713], [2.935, 6.519, 8.052], [5.386, 2.496, 10.463], [10.207, 0.818, 5.644], [3.209, 9.513, 6.515], [4.658, 4.248, 12.28], [0.545, 8.733, 11.253], [0.416, 9.536, 12.64], [10.262, 2.582, 15.591], [9.032, 1.151, 9.546], [2.65, 5.409, 5.718], [6.499, 6.269, 8.687], [5.922, 0.181, 9.187], [4.184, 0.282, 6.14], [2.167, 3.931, 6.259], [0.982, 5.521, 9.814], [8.343, 9.506, 8.156], [10.048, 2.59, 7.592], [7.628, 6.931, 9.631], [5.551, 1.985, 13.147], [9.527, 10.202, 9.054], [7.93, 5.953, 10.859], [0.786, 3.398, 5.556], [3.596, 5.295, 11.687], [1.298, 9.314, 13.981], [9.859, 9.276, 10.316], [4.517, 8.828, 10.324], [0.651, 5.606, 11.402], [2.064, 4.099, 7.893], [3.23, 9.592, 9.704], [0.63, 8.2, 14.947], [1.741, 9.798, 5.92], [8.419, 4.422, 11.056], [8.673, 8.107, 7.362], [3.147, 9.31, 8.118], [0.356, 7.17, 11.657], [5.281, 8.629, 13.596], [5.999, 9.516, 10.361], [3.262, 2.797, 5.854], [2.335, 5.307, 8.964], [7.077, 8.33, 10.169], [6.354, 10.323, 11.677], [5.735, 3.035, 11.958], [1.432, 0.28, 14.637], [0.245, 10.005, 6.454], [3.949, 2.757, 24.554], [4.69, 0.462, 15.237], [7.834, 0.131, 14.128], [1.507, 2.756, 24.614], [7.018, 1.686, 18.171], [2.656, 4.506, 24.189], [9.156, 8.005, 22.6], [4.918, 9.872, 17.047], [0.068, 6.255, 23.09], [9.197, 9.761, 24.55], [1.826, 7.93, 20.035], [2.812, 10.304, 20.092], [10.35, 6.079, 20.974], [5.185, 9.657, 20.991], [2.147, 7.407, 17.226], [9.196, 2.76, 24.553], [6.755, 2.758, 24.607], [2.655, 1.006, 24.188], [6.436, 1.008, 22.789], [8.633, 7.474, 16.78], [7.902, 4.507, 24.181], [0.266, 7.142, 16.503], [1.507, 9.754, 24.613], [0.07, 2.757, 23.084], [9.159, 1.014, 22.596], [9.323, 4.447, 20.333], [9.886, 1.053, 20.109], [8.272, 7.827, 19.343], [8.238, 0.302, 19.212], [5.641, 3.327, 18.095], [2.656, 8.004, 24.19], [0.761, 5.256, 15.921], [1.849, 9.521, 18.475], [5.318, 6.258, 23.08], [6.432, 4.508, 22.79], [7.903, 8.007, 24.182], [2.878, 10.303, 16.957], [9.368, 3.702, 17.021], [3.908, 1.008, 22.602], [4.1, 8.514, 18.558], [6.756, 6.258, 24.606], [3.949, 9.76, 24.56], [3.766, 8.143, 20.53], [3.907, 8.012, 22.603], [10.194, 7.907, 20.266], [7.905, 1.008, 24.18], [1.184, 1.007, 22.798], [0.071, 9.755, 23.083], [7.412, 5.008, 19.907], [5.337, 4.667, 20.034], [10.403, 2.84, 20.929], [5.318, 2.757, 23.081], [0.032, 8.455, 18.287], [6.916, 10.306, 17.1], [8.789, 2.808, 18.877], [1.182, 4.508, 22.803], [1.509, 6.255, 24.621], [3.952, 6.258, 24.557], [5.271, 8.13, 16.26], [6.757, 9.758, 24.608], [9.77, 5.265, 18.469], [10.354, 9.761, 20.959], [9.154, 4.514, 22.598], [3.905, 4.512, 22.6], [9.197, 6.257, 24.561], [7.889, 2.203, 16.495], [1.184, 8.002, 22.801], [4.387, 0.88, 20.482], [5.318, 9.759, 23.084], [2.872, 1.36, 15.491], [10.227, 1.826, 12.531], [6.434, 8.009, 22.791], [2.709, 3.064, 14.444], [8.547, 9.268, 17.776], [9.1, 6.228, 14.267], [3.815, 4.884, 16.573], [9.07, 1.043, 15.278], [3.53, 6.599, 14.699], [5.944, 0.056, 13.57], [3.588, 4.364, 19.096], [1.254, 2.443, 10.901], [0.496, 2.135, 11.722], [5.273, 2.75, 20.876], [7.686, 6.192, 18.122], [4.104, 6.856, 17.151], [6.797, 6.074, 14.073], [5.648, 6.1, 18.302], [7.94, 6.158, 14.189], [3.203, 2.449, 17.153], [2.728, 8.768, 13.461], [7.897, 4.864, 16.637], [2.47, 4.895, 14.956], [4.847, 6.417, 20.889], [9.733, 10.168, 16.482], [0.662, 0.647, 18.75], [5.202, 0.777, 18.66]]}, "structure_after_r2SCAN": {"cell_angstrom": [10.5, 10.5, 30.0], "elements": "O O O O O Si Si O O O O O O O Si O O Si O O O Si Si Si Si O O Si O O O Si O Si O O O O O O O Si O O O Si O Si O O Si Si O O Si O Si O O Si Si O O O Si O Si O O Si O Si O O O O Hf Hf O Hf Hf O O O O O O O O Hf O O Hf Hf O Hf O Hf Hf O O O Hf O Hf Hf O Hf O Hf O O O O Hf O Hf Hf O Hf O Hf O Hf O O O O O O O O O O O O O O O Hf Hf Hf O O O Sn O O Sn O Sn O O C O Sn Sn O O C O O O Sn O O O O", "tags": "000100001100000111100001011101001111100100100110101111101101001110011110211212212211111222212122211111211222112122121222111211122212112221212112111111111111111111111111", "positions_angstrom": [[8.595, 2.858, 5.379], [7.49, 2.323, 7.69], [4.572, 2.184, 7.974], [4.15, 6.737, 12.097], [8.938, 7.068, 8.631], [7.246, 3.088, 6.281], [4.482, 1.883, 6.385], [7.182, 4.684, 6.563], [7.334, 3.646, 11.905], [3.49, 0.722, 9.901], [0.291, 10.341, 8.044], [3.583, 8.041, 5.928], [9.866, 8.601, 6.338], [5.073, 6.066, 6.492], [10.054, 2.414, 5.982], [9.952, 4.629, 11.761], [2.061, 5.175, 12.251], [4.885, 1.421, 9.369], [3.496, 5.015, 10.064], [5.875, 2.416, 5.701], [7.478, 7.368, 6.529], [3.532, 6.531, 6.532], [8.811, 2.454, 8.612], [4.09, 7.72, 13.398], [6.568, 6.095, 7.066], [8.705, 3.713, 9.621], [1.935, 9.052, 10.468], [4.42, 3.813, 17.719], [2.935, 6.519, 8.052], [5.456, 2.496, 10.426], [10.207, 0.818, 5.644], [3.209, 9.513, 6.515], [4.686, 4.211, 12.243], [0.57, 8.767, 11.286], [0.489, 9.562, 12.698], [10.482, 2.704, 15.534], [9.028, 1.151, 9.544], [2.65, 5.409, 5.718], [6.499, 6.269, 8.687], [5.93, 0.174, 9.168], [4.184, 0.282, 6.14], [2.167, 3.931, 6.259], [0.993, 5.552, 9.812], [8.343, 9.506, 8.156], [10.048, 2.59, 7.592], [7.634, 6.922, 9.629], [5.612, 1.963, 13.098], [9.527, 10.202, 9.054], [7.963, 5.953, 10.856], [0.786, 3.398, 5.556], [3.642, 5.274, 11.649], [1.497, 9.335, 13.965], [9.876, 9.319, 10.352], [4.53, 8.875, 10.357], [0.69, 5.636, 11.408], [2.064, 4.099, 7.893], [3.238, 9.613, 9.704], [0.903, 8.278, 15.046], [1.741, 9.798, 5.92], [8.469, 4.43, 11.051], [8.673, 8.107, 7.362], [3.147, 9.31, 8.118], [0.381, 7.197, 11.674], [5.378, 8.658, 13.549], [6.03, 9.524, 10.35], [3.262, 2.797, 5.854], [2.335, 5.307, 8.964], [7.078, 8.317, 10.163], [6.485, 10.332, 11.639], [5.789, 3.033, 11.924], [1.818, 0.305, 14.556], [0.245, 10.005, 6.454], [4.314, 2.983, 24.551], [4.962, 0.533, 15.239], [7.925, 0.188, 14.225], [1.872, 2.982, 24.612], [7.363, 1.866, 18.182], [3.021, 4.731, 24.186], [9.522, 8.231, 22.597], [5.252, 10.019, 17.059], [0.433, 6.481, 23.087], [9.562, 9.986, 24.548], [2.165, 8.168, 20.052], [3.165, 10.528, 20.125], [10.704, 6.304, 20.965], [5.536, 9.873, 20.986], [2.491, 7.451, 17.284], [9.562, 2.986, 24.55], [7.12, 2.984, 24.604], [3.02, 1.231, 24.185], [6.801, 1.234, 22.786], [8.976, 7.653, 16.788], [8.267, 4.733, 24.179], [0.602, 7.224, 16.638], [1.872, 9.98, 24.61], [0.435, 2.983, 23.081], [9.524, 1.24, 22.594], [9.698, 4.677, 20.312], [10.237, 1.286, 20.103], [8.619, 8.024, 19.344], [8.621, 0.491, 19.195], [5.999, 3.519, 18.112], [3.021, 8.23, 24.187], [0.984, 5.324, 15.978], [2.172, 9.764, 18.543], [5.683, 6.484, 23.077], [6.797, 4.734, 22.788], [8.268, 8.232, 24.179], [3.195, 10.466, 16.994], [9.699, 3.887, 16.966], [4.274, 1.234, 22.6], [4.449, 8.684, 18.568], [7.121, 6.484, 24.603], [4.314, 9.986, 24.557], [4.122, 8.355, 20.543], [4.272, 8.237, 22.6], [10.511, 8.139, 20.293], [8.27, 1.234, 24.177], [1.549, 1.232, 22.796], [0.436, 9.981, 23.081], [7.771, 5.194, 19.899], [5.685, 4.86, 20.047], [10.756, 3.076, 20.92], [5.683, 2.983, 23.078], [0.373, 8.683, 18.296], [7.235, 10.461, 17.145], [9.153, 3.012, 18.851], [1.547, 4.734, 22.8], [1.874, 6.481, 24.618], [4.317, 6.484, 24.554], [5.578, 8.272, 16.253], [7.122, 9.984, 24.605], [10.14, 5.51, 18.421], [10.717, 9.999, 20.955], [9.519, 4.739, 22.595], [4.27, 4.737, 22.597], [9.562, 6.483, 24.559], [8.128, 2.396, 16.475], [1.549, 8.228, 22.798], [4.746, 1.096, 20.485], [5.683, 9.984, 23.082], [3.164, 1.439, 15.489], [9.851, 1.793, 12.903], [6.799, 8.234, 22.788], [2.916, 3.17, 14.496], [8.901, 9.458, 17.751], [8.827, 6.374, 14.012], [4.144, 5.036, 16.586], [9.22, 1.209, 15.22], [3.696, 6.677, 14.664], [6.101, 0.063, 13.531], [3.941, 4.528, 19.098], [1.269, 1.983, 11.61], [0.332, 1.88, 12.272], [5.661, 2.953, 20.882], [8.031, 6.383, 18.119], [4.447, 7.002, 17.182], [6.564, 5.897, 14.248], [5.998, 6.275, 18.305], [7.695, 6.142, 14.144], [3.59, 2.591, 17.133], [2.812, 8.701, 13.283], [8.227, 5.054, 16.635], [2.731, 4.983, 15.05], [5.203, 6.629, 20.883], [10.004, 10.408, 16.431], [1.021, 0.898, 18.75], [5.535, 0.97, 18.66]]}, "run_times": ["melt and quench of 2 cells with the learned potential PET-MAD, 64 runs (168 atoms): 2,251 to 5,944 s each on 4 vCPUs (AMD EPYC, Intel Xeon).", "r²SCAN relaxation, 119 runs (168 atoms): 182 to 920 s each on 16 vCPUs (AMD EPYC, Intel Xeon).", "HSE06 single point, 4 runs (168 atoms): 528 to 928 s each on 16 vCPUs (AMD EPYC, Intel Xeon)."]}